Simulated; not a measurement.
{"formula": "W2O3(PO4)2", "space_group": "Pnma", "property": "point defect", "of": {"defect": "interstitial O"}, "method": {"name": "HSE06 supercell at one k-point, with the atoms held where r²SCAN left them after a search in PBEsol, and corrected for its size", "program": "VASP 6.6.1, with our DFT code for the band gap and the permittivities, and pydefect 0.10.1 for the correction", "known_error": "This sort of defect wasn't checked systematically, but donors' levels deeper than 0.1 eV were 0.3 eV from measured ones on average, and anion vacancies' 0.5 eV."}, "notes": ["Charges from +2 to −2 were calculated, in a supercell of 120 atoms whose images lie 10.2 Å apart. There, at one mean-value k-point, away from Γ, VASP relaxed 18 defect structures with PBEsol, and then, with r²SCAN, the best at each charge that the defect held. A relaxation stops, often at its first step in the second functional, once it is predicted to gain under 4 meV more in the first or 8 meV in the second, and that gain is counted. One that runs out of steps may have up to 50 meV left. The size correction (after Kumagai and Oba) uses a static permittivity of 11.0 to 12.2 by axis.", "Each charge's spin was chosen at a k-point that splits degenerate levels, and in PBEsol unless another came close there, so a higher one may be the true one. Only its likeliest places were calculated, so a lower one may have been missed. Only the nearest neighbours are listed, so longer bonds may be left out.", "The remaining notes are on the crystal's structure and ground state.", "The gap in r²SCAN is typically 20 to 30% too narrow, by our tests."], "caution": "Some of these results are doubtful; see the notes after them.", "values": {"host_band_gap_eV": 3.96, "stable_charges": [2, 1, 0, -2], "transition_levels": [{"charges": "+2/+1", "above_valence_band_eV": 1.05, "below_conduction_band_eV": 2.91}, {"charges": "+1/0", "above_valence_band_eV": 2.21, "below_conduction_band_eV": 1.75}, {"charges": "0/-2", "above_valence_band_eV": 3.44, "below_conduction_band_eV": 0.52}]}, "structure": {"cell": {"a": 15.841, "b": 6.256, "c": 8.019}, "sites": [["W", "4c", 0.0606, 0.25, 0.2356], ["W", "4c", 0.1975, 0.25, 0.597], ["P", "4c", 0.2449, 0.25, 0.003], ["P", "4c", 0.4153, 0.25, 0.5915], ["O", "4c", 0.1043, 0.25, 0.6985], ["O", "4c", 0.1525, 0.25, 0.0399], ["O", "4c", 0.157, 0.25, 0.376], ["O", "4c", 0.2617, 0.25, 0.8148], ["O", "4c", 0.3278, 0.25, 0.5176], ["O", "4c", 0.4813, 0.25, 0.453], ["O", "4c", 0.4881, 0.25, 0.1097], ["O", "8d", 0.0683, 0.5556, 0.206], ["O", "8d", 0.2095, 0.556, 0.5818]], "relaxed_in": "r²SCAN", "starting_structure": "a calculated one from the Materials Project"}, "ground_state": {"method": "r²SCAN", "program": "our DFT code", "energy_above_hull_meV_per_atom": 0, "magnetic_order": "none"}, "notes_on_the_results": {"notes": ["VASP then ran HSE06 on five of the defect's structures and on the perfect cell, with the atoms held. Those are the states that were stable in r²SCAN or might become so, and the hybrid hasn't tested any other charge. The valence-band top is the perfect cell's highest level, moved by r²SCAN's step from its k-point to the true top, and the gap of 4.0 eV is HSE06's by our DFT code. These values leave out spin–orbit coupling, which hardly changes the ground state's gap.", "As the Fermi level rises through the gap, the defect's charge goes from +2 to +1, then 0, then −2. (+2/+1) lies 1.05 eV above the valence-band top and 2.91 eV below the conduction-band bottom. (+1/0) lies 2.21 eV above the valence-band top and 1.75 eV below the conduction-band bottom. (0/−2) lies 3.44 eV above the valence-band top and 0.52 eV below the conduction-band bottom. It takes more than one electron at once (negative U), and there the charge −1 lies 0.98 eV higher.", "Counting from the valence-band top, the study from r²SCAN's energies, in the same gap, has (+2/+1) at 1.07 eV; (+1/0) at 2.12 eV; (0/−2) at 3.35 eV.", "At a charge of −2, it has 1 P at 1.59 Å and 1 W at 1.98 Å, and one O atom has moved 0.9 Å away from it. At a charge of 0, it has 1 O at 1.47 Å. At a charge of +1, with one unpaired electron and 92% of the atoms' spin on two O, it has 1 O at 1.31 Å. At a charge of +2, with two unpaired electrons and 95% of the atoms' spin on two O, it has 1 O at 1.23 Å.", "At a charge of +2, HSE06 leaves a force of 1.9 eV/Å, net of any in the perfect cell, on an atom, so that state might gain up to some tenths of an eV by relaxing.", "In the study in r²SCAN, the last electron at a charge of −2 is bound hardly more deeply, if at all, than one that traps itself in the perfect crystal, which gains 0.49 eV with its self-interaction avoided. So it may belong or pass to the host, and that charge may not be stable. In such a compound of W, HSE06's gap may be too wide as well as too narrow, and the levels' depths err with it."]}, "run_times": {"this_property": ["Our DFT code, r²SCAN single point (60 atoms, 12 k-points): 30 s on 4 vCPUs (AMD EPYC).", "Our DFT code, HSE06 single point with band energies (60 atoms, 8 k-points, bands at 2 k-points): 3.2 min on 32 vCPUs (AMD EPYC).", "Our DFT code, r²SCAN single point with band energies (60 atoms, 30 k-points, bands at 4 k-points): 20 s on 16 vCPUs (AMD EPYC).", "Our DFT code, r²SCAN DFPT Γ-point phonons, permittivity and Born charges with their ground state (60 atoms, 12 k-points, further k-points of its own for the field's response): 6.3 min on 16 vCPUs (AMD EPYC).", "pydefect, finite-size charge corrections, 21 runs: 2 to 3 s each on 4 vCPUs, summing to 57 s.", "Its runs, timed or not, include those on the perfect crystal, and the semilocal search for the defect's structures."]}}